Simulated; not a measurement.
{"formula": "SrInSnH", "space_group": "P3m1", "property": "Mössbauer parameters", "of": {"nucleus": "119Sn"}, "method": {"name": "r²SCAN+rVV10", "program": "dft", "known_error": "In our tests its isomer shifts missed 27 measured ones by 0.12 mm/s on average, and its splittings were typically a quarter off, and too large for tin(II)."}, "notes": ["The parameters are for atoms at rest. Velocities are for the γ ray of 23.87 keV. The splitting has the sign of eQVzz, for the excited level's tabulated quadrupole moment Q of −132 mb (Stone, IAEA, INDC(NDS)-0833, 2021).", "The isomer shift is against CaSnO₃ or SnO₂, from the density at the nucleus by a straight line that is fitted to the measured shifts of 27 sites. How well it ranks similar crystals hasn't been tested.", "Spin–orbit coupling is left out, which can move the gradients at and beside In and Sn. In our tests it moved some heavy elements' by next to nothing, and Bi's in Bi₂Se₃ by over half.", "The remaining notes are on the crystal's structure and ground state.", "With spin–orbit coupling a gap in r²SCAN+rVV10 is usually too narrow, so it needn't be nearer the real one than the gap without."], "caution": "The crystal's structure or ground state is in some doubt; see the notes after the results.", "structure": {"cell": {"a": 4.653, "c": 5.185}, "sites": [["Sr", "1a", 0, 0, 0], ["In", "1b", "1/3", "2/3", 0.4262], ["Sn", "1c", "2/3", "1/3", 0.5816], ["H", "1b", "1/3", "2/3", 0.0571]], "relaxed_in": "r²SCAN+rVV10", "starting_structure": "a calculated one, made by putting other elements into a structure from the Materials Project or the Crystallography Open Database and relaxing it with the learned potential PET-OMat"}, "values": {"sites": {"Sn": {"isomer_shift_mm_per_s": 1.87, "quadrupole_splitting_mm_per_s": 0.83, "Vzz_1e21_V_per_m2": -10.0, "asymmetry": 0, "Vzz_axis": "along c"}}}, "ground_state": {"method": "r²SCAN+rVV10", "program": "dft", "energy_above_hull_meV_per_atom": 0, "magnetic_order": "none"}, "notes_on_the_results": {"notes": ["By Löwdin's projections, Sn's valence shell holds 1.25 s and 3.00 p electrons, of which the p orbital along the axis of Vzz holds 1.15 electrons, and the two across it 0.93 each on average. These counts move charge from anions to cations, so they compare only between sites with like neighbours, and to about 0.03 electron. In our tests such counts followed large changes of a gradient, but not always those of about 10%. In a few test crystals an s electron was worth about +3.6 mm/s of shift, and a p electron −0.4.", "The remaining notes are on the crystal's structure and ground state.", "At its size, the gap in r²SCAN+rVV10 is typically 20 to 40% too narrow, by our tests, and can be under half the real one."]}, "run_times": {"this_property": ["r²SCAN+rVV10 single point with electric field gradients (4 atoms, 448 k-points): 13 s on 4 vCPUs (Intel Xeon).", "r²SCAN+rVV10 single point (4 atoms, 448 k-points): 11 s on 4 vCPUs (Intel Xeon).", "Together these used 96 vCPU-seconds."]}}